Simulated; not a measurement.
{"formula": "Pb4(BO3)2(SO4)", "space_group": "P2_1/c", "property": "a calculation that gave no result", "of": "a U for most anions' p and metals' d shells, and the gap", "method": {"name": "ACBN0, starting from the crystal as relaxed in r²SCAN", "program": "Octopus 16.4", "in_general": "ACBN0 gives most anions' p shells and most metals' filled or filling d shells a U, from their Hartree–Fock energy, self-consistently in PBEsol without spin–orbit coupling. Its orbitals aren't orthogonalised, which can change gaps by 1 eV. A magnet starts from its ground state's order, and its orbitals' states aren't searched. On 67 crystals, four magnetic, our tests missed measured gaps by 0.5 eV on average, and by up to 2.4. Our own scripts read the gaps from them."}, "notes": ["Its times may leave out other runs that it had begun."], "structure": {"cell": {"a": 6.983, "b": 15.913, "c": 9.572, "beta": 109.64}, "sites": [["Pb", "4e", 0.0023, 0.1816, 0.4241], ["Pb", "4e", 0.138, 0.062, 0.7944], ["Pb", "4e", 0.35, 0.0682, 0.2014], ["Pb", "4e", 0.4535, 0.6718, 0.9118], ["B", "4e", 0.2044, 0.2447, 0.2267], ["B", "4e", 0.267, 0.5025, 1.0003], ["S", "4e", 0.289, 0.6326, 0.5109], ["O", "4e", 0.0594, 0.2015, 0.7439], ["O", "4e", 0.0925, 0.5961, 0.5051], ["O", "4e", 0.1819, 0.5095, 0.8475], ["O", "4e", 0.2316, 0.0676, 0.5736], ["O", "4e", 0.257, 0.2445, 0.1014], ["O", "4e", 0.2835, 0.1828, 0.3337], ["O", "4e", 0.2983, 0.7236, 0.5514], ["O", "4e", 0.3173, 0.624, 0.3649], ["O", "4e", 0.3904, 0.5667, 0.0764], ["O", "4e", 0.4569, 0.5898, 0.6287]], "relaxed_in": "r²SCAN", "starting_structure": "a measured one from the Crystallography Open Database"}, "notes_on_the_results": {"notes": ["The calculation was stopped at our limit on time or memory, which doesn't show that ACBN0 fails here."]}, "run_times": {"this_calculation": ["Octopus, PBEsol ACBN0 self-consistent DFT+U ground state, unfinished (68 atoms, 2×2×2 k-mesh, 42×56×94 real-space grid): 9.8 h on 60 vCPUs (Intel Xeon)."]}}